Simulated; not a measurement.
{"formula": "SrIrO4", "space_group": "Cmc2_1", "property": "refractive index and optical absorption", "method": {"name": "r²SCAN by independent particles, moved to HSE06's gap, without excitons, local fields, phonons or spin–orbit coupling", "program": "dft", "known_error": "In our test on PbTe, whose gap spin–orbit coupling nearly closes, this method falsely made it a solar cell of 28% efficiency."}, "notes": ["Spin–orbit coupling, which is left out, may change the gap and this spectrum.", "The onsets share the error of HSE06's gap. In our one test on a magnet of a 4d or 5d metal HSE06's gap was about 2 eV wider than the measured one, and in 44 magnetic insulators of 3d metals it missed by 0.7 eV on average.", "The remaining notes are on the crystal's structure and ground state.", "The ground state's two gaps alone don't show whether spin–orbit coupling has inverted the bands.", "With spin–orbit coupling a gap in r²SCAN is usually too narrow, unless the bands are inverted, so it needn't be nearer the real one than the gap without.", "The magnetic orders were compared without spin–orbit coupling, which is strong on Ir, and can change which is lowest.", "r²SCAN can choose the wrong magnetic order, or give one to a crystal that really has none."], "caution": "Some of these results are doubtful; see the notes after them.", "structure": {"cell": {"a": 3.831, "b": 14.413, "c": 5.753}, "sites": [["Sr", "4a", 0, 0.1548, 0], ["Ir", "4a", 0, 0.4132, 0.0528], ["O", "4a", 0, 0.0778, 0.5707], ["O", "4a", 0, 0.3035, 0.2306], ["O", "4a", 0, 0.3472, 0.782], ["O", "4a", 0, 0.4687, 0.3846]], "relaxed_in": "r²SCAN", "starting_structure": "a calculated one from the Alexandria database"}, "values": {"refractive_index_at_long_wavelengths": 2.93, "electronic_permittivity": 8.6, "refractive_index_at_589_nm": 3.91, "refractive_index_at_589_nm_by_polarisation": {"along a": 4.89, "along b": 3.28, "along c": 3.33}, "birefringence_at_long_wavelengths": 0.528, "birefringence_at_589_nm": 1.627, "abbe_number": null, "onset_of_direct_absorption_at_1_per_μm_eV": 1.75, "onset_above_band_gap_eV": 0.37, "onset_of_direct_absorption_at_10_per_μm_eV": 2.01, "direct_absorption_at_589_nm_per_μm": 15, "efficiency_of_an_ideal_solar_cell_0.5_μm_thick_by_direct_absorption_percent": 21.4}, "ground_state": {"method": "r²SCAN", "program": "dft", "energy_above_hull_meV_per_atom": 64, "magnetic_order": "antiferromagnetic"}, "notes_on_the_results": {"notes": ["Spin–orbit coupling takes much of r²SCAN's gap, so this spectrum, which lacks it, may be far from the real one.", "Every transition is moved up by 1.19 eV, which makes the least direct gap 1.65 eV, as in HSE06. The band gap in HSE06 is 1.38 eV, and without phonons nothing is absorbed between the two.", "The transition across r²SCAN's least direct gap is forbidden or nearly so: its Kane energy 2|p|²/m is under 0.01 eV. The first transition at that point whose mean Kane energy is 1 eV or more lies 0.67 eV higher.", "Some polarisation reaches 1 per μm at 1.72 eV, and at 1.82 eV all of them do, a spread of 0.10 eV. By axis, it is first reached at 1.72 eV along a, 1.80 eV along b and 1.74 eV along c.", "Up to 9 eV, the mean ε₂, smoothed, has peaks of 17 at 2.4 eV, 9.3 at 3.1 eV, 10 at 3.8 eV and 5.0 at 8.4 eV.", "Light of 589 nm lies above the direct gap, so the index there is the real part of a complex one, which we haven't tested and which can change fast with the wavelength. The mean index doesn't rise from 656 nm to 486, where it is 3.82 and 3.39, so it has no Abbe number.", "Sunlight (AM1.5G) offers 33.7 mA/cm² above the band gap of 1.38 eV, of which a film 500 nm thick on a mirror, with no reflection at its front, absorbs 21.7 by direct transitions. With only the radiative loss of a perfect absorber with that gap, a film's efficiency would be 21.4%. That is as uncertain as the absorption near the edge.", "The shift exceeds the gap that it corrects, so the strength of the absorption near the edge is uncertain. Where that absorption is strong, the index is uncertain too, even at long wavelengths. In a magnet one shift for all transitions is crude, and those within an ion's own shell, which colour many such crystals, are missing. Its magnetic order, with its orbitals, has less symmetry than the given structure, and so adds to any difference between polarisations. Domains, or warmth, would average that part out. If p, d or f levels of Ir form a band edge, spin–orbit coupling mixes them, which can brighten a weak or forbidden transition, though not one that parity forbids, and can shrink the spread between polarisations.", "The order of its spins splits polarisations that the given structure makes alike, so the spread of the onsets is unsure, and the birefringence may owe something to that order.", "HSE06 can hold up moments and open a false gap in a compound of a 4d or 5d metal that is really a metal, as many ruthenates and molybdates are.", "The remaining notes are on the crystal's structure and ground state.", "Another structure of this formula, one built by analogy with a form of SrUO₄, in space group Pbcm, lies 51 meV per atom below the crystal.", "Without a U, the gap in r²SCAN of a compound with moments on an open d shell can be several times too narrow."]}, "run_times": {"this_property": ["HSE06 single point with band energies (24 atoms, 24 k-points, bands at 7 k-points, spin-polarised): 2.4 min on 16 vCPUs (AMD EPYC).", "r²SCAN single point with independent-particle optics, 2 runs (24 atoms, 144 k-points, spin-polarised): 63 s (1 k-point for the optics, 68 empty bands) and 33 min (110 empty bands) on 16 vCPUs (AMD EPYC).", "Together these used 9.7 vCPU-hours."]}}